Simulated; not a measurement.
{"formula": "Nb3Te4", "space_group": "P6_3/m", "property": "lattice thermal conductivity", "of": {"temperature_K": 300}, "method": {"name": "the phonons' Boltzmann equation with three-phonon, four-phonon and isotope scattering but none by electrons, and wave-like tunnelling between branches, on forces from r²SCAN+rVV10", "program": "The DFT code, phono3py 4.13 and FourPhonon 1.3, with our own scripts for the force constants", "known_error": "In our test on six metals, against the lattice's part in published calculations that have the electrons' scattering, three came within 15% and three were about 2 to 4 times too high, and four carbides and nitrides that we checked for their high values were 4 to 9 times too high."}, "notes": ["The conductivity is a mean over directions, for the perfect lattice as it is at 0 K, whether or not that survives to this temperature.", "The force constants were fitted to the forces in 86 randomly displaced supercells, without the long-range forces of Born charges, which need a gap.", "The strongest bonds set the cubic forces' share, which says little of a loosely held atom.", "The carriers' medians are weighted by the heat that each mode carries, and that of the free path needn't be the product of the other two. These medians follow whichever modes still carry the heat, so more scattering can raise them.", "The carriers' speed along a direction is only its part that way, and the figures that name no direction are of the mean.", "Branches are counted from the lowest at each wavevector.", "The phonons' mesh has 425 wavevectors, and a listed mode's share of the heat is that of all its equivalent wavevectors together. The modes nearest Γ also stand for the longer waves that the mesh misses, so their shares, and those of the lowest frequencies, depend on the mesh.", "Tunnelling between branches is in the conductivity, and is left out of the shares of the heat and of the medians. Tunnelling isn't calculated again for any figure in grains, with one isotope or without four-phonon scattering.", "The grains' walls are taken to scatter every phonon.", "The heat capacity and the diffusivity too are the vibrations' alone.", "The supercells' electrons are smeared by 0.2 eV, which weakens any anomaly that comes from the Fermi surface.", "Wavevectors q are in the reciprocal axes of the conventional cell.", "The values leave out spin–orbit coupling."], "caution": "Some of these results are doubtful; see the notes after them.", "values": {"conductivity_W_per_m_K": 3.1, "conductivity_by_axis_W_per_m_K": {"a": 2.2, "b": 2.2, "c": 4.8}, "isotopically_pure_conductivity_W_per_m_K": 3.1, "conductivity_in_100_nm_grains_W_per_m_K": 2.0, "lattice_thermal_diffusivity_mm2_per_s": 2.0, "isochoric_heat_capacity_MJ_per_m3_K": 1.52, "heat_carriers": {"median_free_path_nm": 37, "median_speed_km_per_s": 2.0, "median_lifetime_ps": 19, "percent_of_heat_capacity_that_carries_half_the_heat": 1.1}, "heat_carriers_along_the_best_direction": {"median_speed_km_per_s": 1.7, "median_lifetime_ps": 13, "percent_of_heat_capacity_that_carries_half_the_heat": 1.3}, "heat_carriers_along_the_worst_direction": {"median_speed_km_per_s": 1.6, "median_lifetime_ps": 24, "percent_of_heat_capacity_that_carries_half_the_heat": 0.3}, "frequency_below_which_heat_is_carried_cm-1": {"50%": 38, "90%": 98}, "percent_of_heat_by_frequency_cm-1": {"0 to 20": 12, "20 to 40": 40, "40 to 60": 17, "60 to 80": 15, "80 to 100": 6, "100 to 120": 4, "120 to 140": 2, "over 140": 3}, "percent_of_heat_by_branch": {"1": 25, "2": 23, "3": 21, "4": 9, "5": 4, "6": 4, "7 to 42": 15}, "modes_that_carry_the_most_heat": [{"branch": 1, "at": "q = (1/5, 0, 1/17)", "equivalent_wavevectors": 12, "frequency_cm-1": 18, "speed_km_per_s": 2.2, "lifetime_ps": 71, "percent_of_heat": 6.0}, {"branch": 3, "at": "q = (1/5, 0, 0)", "equivalent_wavevectors": 6, "frequency_cm-1": 26, "speed_km_per_s": 3.5, "lifetime_ps": 46, "percent_of_heat": 6.0}, {"branch": 3, "at": "q = (1/5, 0, 1/17)", "equivalent_wavevectors": 12, "frequency_cm-1": 38, "speed_km_per_s": 3.9, "lifetime_ps": 22, "percent_of_heat": 5.7}, {"branch": 3, "at": "q = (0, 0, 1/17)", "equivalent_wavevectors": 2, "frequency_cm-1": 23, "speed_km_per_s": 4.2, "lifetime_ps": 82, "percent_of_heat": 3.9}, {"branch": 2, "at": "q = (1/5, 0, 0)", "equivalent_wavevectors": 6, "frequency_cm-1": 20, "speed_km_per_s": 2.7, "lifetime_ps": 47, "percent_of_heat": 3.8}, {"branch": 2, "at": "q = (1/5, 0, 1/17)", "equivalent_wavevectors": 12, "frequency_cm-1": 21, "speed_km_per_s": 2.4, "lifetime_ps": 39, "percent_of_heat": 3.7}, {"branch": 1, "at": "q = (1/5, 0, 0)", "equivalent_wavevectors": 6, "frequency_cm-1": 15, "speed_km_per_s": 1.9, "lifetime_ps": 73, "percent_of_heat": 2.9}, {"branch": 1, "at": "q = (1/5, 0, 2/17)", "equivalent_wavevectors": 12, "frequency_cm-1": 27, "speed_km_per_s": 2.4, "lifetime_ps": 29, "percent_of_heat": 2.2}], "heat_capacity_weighted_anharmonic_linewidth_percent_of_frequency": 1.3, "cubic_forces_at_classical_thermal_displacements_percent_of_harmonic": 16, "four_phonon_percent_of_heat_carrying_phonons_scattering": 3, "tunnelling_percent_of_conductivity": 4}, "structure": {"cell": {"a": 10.734, "c": 3.649}, "sites": [["Nb", "6h", 0.4889, 0.1018, 0.25], ["Te", "2c", "1/3", "2/3", 0.25], ["Te", "6h", 0.337, 0.2723, 0.25]], "relaxed_in": "r²SCAN+rVV10", "starting_structure": "a measured one from the Crystallography Open Database"}, "ground_state": {"method": "r²SCAN+rVV10", "program": "dft", "energy_above_hull_meV_per_atom": 0, "magnetic_order": "none"}, "notes_on_the_results": {"notes": ["Its phonons live so long that scattering by electrons, which is left out, may well dominate. So the conductivity may be several times too high, and fall too fast with temperature.", "In r²SCAN+rVV10 the crystal has no gap, or one of under 0.1 eV. Heat that electrons carry, which is most of a good metal's, is left out, and so is their scattering of phonons. In our test, InAs, InSb and black phosphorus, whose calculated gaps are under 0.1 eV, came within 13% of their measured conductivities. Cu, TiC and θ-TaN came within 15% of the lattice's part in published calculations that have that scattering, but W was 4 times as high. Al was about 2 to 3.5 times as high as published even without it. TiN, HfN, TaC and NbC, which were checked for their high values, were 4 to 9 times as high as published lattice parts.", "The conductivity would be 3% higher without four-phonon scattering, and unchanged in the relaxation-time approximation.", "Our own correction for the longest sound waves, which phono3py's mesh samples poorly, gives 13% of the conductivity.", "A separate calculation of its harmonic spectrum, by frozen waves, found no imaginary mode at its own wavevectors.", "The remaining notes are on the crystal's structure and ground state.", "Learned potentials relaxed some other structures of this formula and put them higher, and DFT didn't calculate them, so one may still be lower."]}, "run_times": {"this_property": ["Drawing of randomly displaced supercells: 2 s on 4 vCPUs (AMD EPYC).", "r²SCAN+rVV10 single point, 90 runs: from 23 s (42 atoms, 21 k-points) to 2.7 min (70 atoms, 32 k-points) on 16 vCPUs, summing to 92 min.", "phono3py and FourPhonon, phonon Boltzmann transport with three-phonon scattering and randomly sampled four-phonon processes, after a fit of force constants to given forces (14 atoms, 425 three-phonon q-points): 2.3 min on 16 vCPUs (AMD EPYC).", "Together these used 25 vCPU-hours."]}}